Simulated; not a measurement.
{"formula": "TmCr2Si2", "space_group": "I4/mmm", "property": "magnetic moments under pressure", "method": {"name": "r²SCAN, from cells of slightly less and more volume with the shape and atoms relaxed, at 0 K", "program": "our DFT code", "known_error": "In our tests of r²SCAN on three strongly magnetic metals, the net moment's fall with pressure was within 12% of the measured one in two of them, but three times too small in YFe₂, and in 29 crystals whose d ln m/d ln V was 1 or more, another meta-GGA found no magnetic order in half, and typically differed by a factor of two in the rest; none of those tests used our PAW files with 4f in the core."}, "notes": ["r²SCAN can give V, Cr or Mn moments that are too large, or that the real metal lacks, and may then make it far too soft. In one test, on ten metals in which a third or more of the atoms were of those elements and had at least 1 μB, three bulk moduli were 24 to 43% below the measured ones, and the rest within 18%.", "The remaining notes are on the crystal's structure and ground state.", "Tm is calculated as trivalent, with its 4f electrons held in the core, so their moment and levels are left out. Its PAW file is pslibrary's, regenerated with an added f projector that was set by agreement with VASP.", "r²SCAN can give a metal moments that are too large, or that the real one lacks, and can choose the wrong order.", "r²SCAN's large moments on Cr made several metals' volumes over 5% too large in our tests."], "values": {"log_moment_slope_with_log_volume": 1.19, "hydrostatic_bulk_modulus_GPa": 104}, "structure": {"cell": {"a": 3.933, "c": 10.654}, "sites": [["Tm", "2a", 0, 0, 0], ["Cr", "4d", 0, 0.5, 0.25], ["Si", "4e", 0, 0, 0.3894]], "relaxed_in": "r²SCAN", "starting_structure": "a calculated one from the Materials Project"}, "ground_state": {"method": "r²SCAN", "program": "our DFT code", "energy_above_hull_meV_per_atom": 0, "magnetic_order_without_4f_moments": "antiferromagnetic"}, "notes_on_the_results": {"notes": ["With 2% less and more volume (steps of 0.02 in ln V), and the shape and atoms relaxed, in the same magnetic order, the pressure changes by +2.18 and −1.99 GPa, which is a bulk modulus of 104 GPa. Each 1% of volume changes a by 0.37% and c by 0.26%.", "The integral of the spin density's size, which is 1.37 μB per atom, changes by −2.43% when squeezed and by +2.32% when stretched, so d ln m/d ln V is 1.19."]}, "run_times": {"this_property": ["Our DFT code, r²SCAN relaxation in a fixed cell, 5 runs (5 atoms, 1,125 k-points, spin-polarised): from 11 s (1 step) to 22 s (3 steps) on 16 vCPUs (AMD EPYC), summing to 81 s."]}}